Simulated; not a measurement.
{"formula": "AgCuSbS4", "space_group": "Imma", "property": "electric field gradients and quadrupole couplings", "method": {"name": "r²SCAN", "program": "dft", "known_error": "In our tests on 74 crystals, none a known magnet or with a U, 83 quadrupole couplings lay typically 10% from the measured ones, but small ones can be far off, and in four salts with nearly degenerate d orbitals Fe's Mössbauer splittings were mostly 1.6 to 3 times too large."}, "notes": ["The gradients are for atoms at rest. Vzz is the tensor's principal value of largest size. A coupling is the size of eQVzz/h, for the isotope's tabulated quadrupole moment Q (Stone, IAEA, INDC(NDS)-0833, 2021). A site's number counts its element's sites in the structure's order.", "Spin–orbit coupling is left out, which can move the gradients at and beside Sb. In our tests it moved some heavy elements' by next to nothing, and Bi's in Bi₂Se₃ by over half.", "The gradients are those of the magnetic state, whose order, uneven filling of the orbitals or slight distortion can give a site a gradient or an asymmetry that the structure's symmetry forbids. Where it makes a site's atoms differ, the largest is given. An NQR line leaves out the hyperfine field of that order, which would split it.", "The remaining notes are on the crystal's structure and ground state.", "r²SCAN can give a metal moments that are too large, or that the real one lacks, and can choose the wrong order."], "caution": "Some of these results are doubtful; see the notes after them.", "structure": {"cell": {"a": 6.977, "b": 7.296, "c": 11.399}, "sites": [["Ag", "4e", 0, 0.25, 0.6699], ["Cu", "4c", 0.25, 0.25, 0.25], ["Sb", "4a", 0, 0, 0], ["S", "8h", 0, 0.0406, 0.2249], ["S", "8i", 0.2454, 0.25, 0.5051]], "relaxed_in": "r²SCAN", "starting_structure": "a calculated one from the Alexandria database"}, "values": {"sites": {"Ag": {"Vzz_1e21_V_per_m2": 2.71, "asymmetry": 0.84}, "Cu": {"Vzz_1e21_V_per_m2": -4.15, "asymmetry": 0.06, "Vzz_axis": "at 88° to its shortest bond (to S)", "isotope": "63Cu", "quadrupole_coupling_size_MHz": 22.1, "highest_NQR_line_MHz": 11.0}, "Sb": {"Vzz_1e21_V_per_m2": -2.1, "asymmetry": 0.78, "isotope": "121Sb", "quadrupole_coupling_size_MHz": 27.6, "highest_NQR_line_MHz": 7.56}, "S1": {"Vzz_1e21_V_per_m2": 7.09, "asymmetry": 0.19, "isotope": "33S", "quadrupole_coupling_size_MHz": 11.9, "highest_NQR_line_MHz": 5.99}, "S2": {"Vzz_1e21_V_per_m2": -13.2, "asymmetry": 0.37, "isotope": "33S", "quadrupole_coupling_size_MHz": 22.2, "highest_NQR_line_MHz": 11.3}}}, "ground_state": {"method": "r²SCAN", "program": "dft", "energy_above_hull_meV_per_atom": 78, "magnetic_order": "antiferromagnetic"}, "notes_on_the_results": {"notes": ["Among the atoms of Cu, Vzz lies along 2 different directions.", "By Löwdin's projections, Cu's d orbitals hold 9.55 electrons, and dxy + dx²−y² − (dxz + dyz)/2 − dz² is −0.32, with z along the axis of Vzz. These counts move charge from anions to cations, so they compare only between sites with like neighbours, and to about 0.03 electron. A positive imbalance makes Vzz more positive, but uneven p orbitals, which aren't counted, often outweigh it.", "At Ag, Sb, S1 and S2, a coarser mesh of k-points may change the gradient by up to a quarter, or by 0.04 × 10²¹ V/m² where it is small.", "Where the asymmetry is near 1, Vzz's sign and axis say little."]}, "run_times": {"this_property": ["r²SCAN single point with electric field gradients, 2 runs (28 atoms, spin-polarised): 42 s (108 k-points) and 76 s (192 k-points) on 16 vCPUs (AMD EPYC).", "r²SCAN single point (28 atoms, 192 k-points, spin-polarised): 95 s on 16 vCPUs (AMD EPYC).", "Together these used 57 vCPU-minutes."]}}